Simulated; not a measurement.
{"formula": "InGa3Se4", "space_group": "P6_3mc", "property": "lattice thermal conductivity", "of": {"temperature_K": 600}, "method": {"name": "the phonons' Boltzmann equation with three-phonon, four-phonon and isotope scattering, and wave-like tunnelling between branches, on forces from r²SCAN+rVV10", "program": "The DFT code, phono3py 4.13 and FourPhonon 1.3, with our own scripts for the force constants", "known_error": "In our test of r²SCAN+rVV10 near 300 K on 14 crystals of layers or chains, and none of molecules, it was typically a factor of 1.4 from the measured value, and mostly too high."}, "notes": ["In and Ga are ordered here on sites with like surroundings, over which a real sample may mix them at random. The conductivity is the ordered model's. Scattering by disorder is left out, so the disordered alloy's may be several times lower, above all where it mixes unlike masses.", "The conductivity is a mean over directions, for the perfect lattice as it is at 0 K, whether or not that survives to this temperature.", "The force constants were fitted to the forces in 84 randomly displaced supercells, with Born charges found by perturbation theory with r²SCAN.", "Across weak bonds the value is the least sure: in three layered crystals, other random supercells moved it by 11 to 24%, and the ratio of the best direction to the worst by up to 37%.", "The strongest bonds set the cubic forces' share, which says little of a loosely held atom.", "The carriers' medians are weighted by the heat that each mode carries, and that of the free path needn't be the product of the other two. These medians follow whichever modes still carry the heat, so more scattering can raise them.", "The carriers' speed along a direction is only its part that way, and the figures that name no direction are of the mean.", "Branches are counted from the lowest at each wavevector.", "The phonons' mesh has 507 wavevectors, and a listed mode's share of the heat is that of all its equivalent wavevectors together. The modes nearest Γ also stand for the longer waves that the mesh misses, so their shares, and those of the lowest frequencies, depend on the mesh. The four-phonon rates are sampled at random, so the lifetime and share of a mode that is scattered mostly that way can be far off.", "Tunnelling between branches is in the conductivity, and is left out of the shares of the heat and of the medians.", "The grains' walls are taken to scatter every phonon. The values by axis within one grain include tunnelling.", "An element's sites are numbered in the order in which the structure lists them.", "Wavevectors q are in the reciprocal axes of the conventional cell.", "The remaining notes are on the crystal's structure and ground state.", "The gap in r²SCAN+rVV10 is typically 20 to 30% too narrow, by our tests."], "caution": "Some of these results are doubtful; see the notes after them.", "values": {"conductivity_W_per_m_K": 5.0, "conductivity_by_axis_W_per_m_K": {"a": 7.4, "b": 7.4, "c": 0.36}, "isotopically_pure_conductivity_W_per_m_K": 5.1, "conductivity_in_100_nm_grains_W_per_m_K": 3.5, "conductivity_by_axis_within_one_100_nm_grain_W_per_m_K": {"a": 5.1, "b": 5.1, "c": 0.23}, "frequency_below_which_heat_is_carried_in_100_nm_grains_cm-1": {"50%": 56, "90%": 100}, "percent_of_heat_by_the_lowest_three_branches_in_100_nm_grains": 16, "lattice_thermal_diffusivity_mm2_per_s": 3.2, "isochoric_heat_capacity_MJ_per_m3_K": 1.59, "heat_carriers": {"median_free_path_nm": 39, "median_speed_km_per_s": 1.8, "median_lifetime_ps": 17, "percent_of_heat_capacity_that_carries_half_the_heat": 2.8}, "heat_carriers_along_the_best_direction": {"median_speed_km_per_s": 1.5, "median_lifetime_ps": 17, "percent_of_heat_capacity_that_carries_half_the_heat": 2.0}, "heat_carriers_along_the_worst_direction": {"median_speed_km_per_s": 1.3, "median_lifetime_ps": 36, "percent_of_heat_capacity_that_carries_half_the_heat": 0.08}, "frequency_below_which_heat_is_carried_cm-1": {"50%": 52, "90%": 94}, "percent_of_heat_by_frequency_cm-1": {"0 to 20": 10, "20 to 40": 27, "40 to 60": 26, "60 to 80": 17, "80 to 100": 12, "100 to 120": 5, "over 120": 2}, "percent_of_heat_by_branch": {"1": 7, "2": 6, "3": 8, "4": 5, "5": 6, "6": 5, "7 to 48": 63}, "modes_that_carry_the_most_heat": [{"branch": 3, "at": "q = (1/13, 0, 1/3)", "equivalent_wavevectors": 12, "frequency_cm-1": 20, "speed_km_per_s": 2.2, "lifetime_ps": 75, "percent_of_heat": 3.5}, {"branch": 8, "at": "q = (1/13, 0, 0)", "equivalent_wavevectors": 6, "frequency_cm-1": 31, "speed_km_per_s": 3.6, "lifetime_ps": 46, "percent_of_heat": 3.4}, {"branch": 2, "at": "q = (1/13, 0, 0)", "equivalent_wavevectors": 6, "frequency_cm-1": 19, "speed_km_per_s": 2.3, "lifetime_ps": 94, "percent_of_heat": 2.7}, {"branch": 10, "at": "q = (1/13, 0, 1/3)", "equivalent_wavevectors": 12, "frequency_cm-1": 33, "speed_km_per_s": 3.3, "lifetime_ps": 22, "percent_of_heat": 1.4}, {"branch": 1, "at": "q = (1/13, 0, 1/3)", "equivalent_wavevectors": 12, "frequency_cm-1": 14, "speed_km_per_s": 1.8, "lifetime_ps": 36, "percent_of_heat": 1.4}, {"branch": 9, "at": "q = (1/13, 0, 1/3)", "equivalent_wavevectors": 12, "frequency_cm-1": 32, "speed_km_per_s": 2.4, "lifetime_ps": 20, "percent_of_heat": 1.3}, {"branch": 11, "at": "q = (1/13, 0, 1/3)", "equivalent_wavevectors": 12, "frequency_cm-1": 37, "speed_km_per_s": 3.3, "lifetime_ps": 17, "percent_of_heat": 1.3}, {"branch": 4, "at": "q = (1/13, 0, 1/3)", "equivalent_wavevectors": 12, "frequency_cm-1": 21, "speed_km_per_s": 2.0, "lifetime_ps": 51, "percent_of_heat": 1.3}], "heat_capacity_weighted_anharmonic_linewidth_percent_of_frequency": 2.0, "cubic_forces_at_classical_thermal_displacements_percent_of_harmonic": 26, "four_phonon_percent_of_heat_carrying_phonons_scattering": 18, "tunnelling_percent_of_conductivity": 1}, "structure": {"cell": {"a": 3.814, "c": 32.636}, "sites": [["In", "2a", 0, 0, 0], ["Ga", "2a", 0, 0, 0.08], ["Ga", "2b", "1/3", "2/3", 0.249], ["Ga", "2b", "1/3", "2/3", 0.3236], ["Se", "2a", 0, 0, 0.2143], ["Se", "2a", 0, 0, 0.3581], ["Se", "2b", "1/3", "2/3", 0.4577], ["Se", "2b", "1/3", "2/3", 0.6148]], "relaxed_in": "r²SCAN+rVV10", "starting_structure": "a calculated one, made by putting other elements into a structure from the Materials Project or the Crystallography Open Database and relaxing it with the learned potential PET-OMat"}, "ground_state": {"method": "r²SCAN+rVV10", "program": "dft", "energy_above_hull_meV_per_atom": 19, "magnetic_order": "none"}, "notes_on_the_results": {"notes": ["The conductivity would be 30% higher without four-phonon scattering, and 12% lower in the relaxation-time approximation.", "Our own correction for the longest sound waves, which phono3py's mesh samples poorly, gives 7% of the conductivity.", "By the fitted force constants, the lowest optical mode at Γ is 12 cm⁻¹, moving the atoms mostly perpendicular to c, with 47% of its kinetic energy on Se (20% on Se4 and 18% on Se3), 27% on In and 26% on Ga (17% on Ga1); and the lowest mode of the waves that double the cell, at A, is 7 cm⁻¹, moving the atoms mostly perpendicular to c, with 49% of its kinetic energy on Se (13% on Se3 and 13% on Se4), 32% on Ga (11% on Ga1 and 11% on Ga2) and 18% on In. Under 40 cm⁻¹ the fit can be off by tens of cm⁻¹, and can hide a weak instability. A mode can be low because its atoms are heavy, so these shares needn't show which atom is held most loosely.", "In its harmonic spectrum, by frozen waves, a mode at Γ or on the zone's boundary is too soft, beside the calculation's noise, to be sure of its frequency or that it's real."]}, "run_times": {"this_property": ["Drawing of randomly displaced supercells: 1 s on 4 vCPUs (AMD EPYC).", "r²SCAN+rVV10 single point, 88 runs: from 15 s (48 atoms, 9 k-points) to 70 s (80 atoms, 12 k-points) on 16 vCPUs (AMD EPYC), summing to 45 min.", "r²SCAN DFPT permittivity and Born charges with their ground state (16 atoms, 64 k-points, 128-point k-mesh for the density and further k-points of its own for the field's response): 9.0 min on 4 vCPUs (Intel Xeon Platinum 8175M).", "phono3py and FourPhonon, phonon Boltzmann transport with three-phonon scattering and randomly sampled four-phonon processes, after a fit of force constants to given forces (16 atoms, 507 three-phonon q-points): 8.0 min on 16 vCPUs (AMD EPYC).", "Together these used 15 vCPU-hours."]}}